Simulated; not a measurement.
{"formula": "Na2GeOsO6", "space_group": "P1", "property": "relaxed structure and formation energy", "method": {"name": "r²SCAN", "program": "dft", "known_error": "On oxides and halides in our tests, it missed measured formation enthalpies by 0.07 eV per atom and volumes by 1% on average. Its competing phases and elements may have used any of our builds. Put on one zero, their energies agreed within 0.13 meV per atom in nine of ten, but about one magnetic run in fifty ended in another state."}, "notes": ["A learned potential took the relaxation's first steps, and DFT finished it. No distortion of lower symmetry was looked for, except any that an order of spins or orbitals brings, so the crystal may be unstable against one.", "The values with spin–orbit coupling rest on a further run, with no atom moved and the spins started along c. All the others leave it out.", "The hull is built from a list of measured and predicted phases of these elements, in the same method. Most of those were relaxed by a learned potential and then loosely by DFT, which in a few left the potential's cell as it was.", "In our tests the cohesive energies of 22 transition metals missed by 0.4 eV per atom on average, and a compound carries its elements' errors in proportion.", "A label such as Na1 counts that element's sites, in the structure's order.", "Our list of phases has no other structure of this formula, so none was compared.", "Its gap is called direct or indirect in the zone of the magnetic cell, which is twice as large as the crystal's primitive cell and folds its bands.", "With spin–orbit coupling a gap in r²SCAN is usually too narrow, so it needn't be nearer the real one than the gap without.", "The magnetic orders were compared without spin–orbit coupling, which is strong on Os, and can change which is lowest.", "r²SCAN can choose the wrong magnetic order, or give one to a crystal that really has none."], "caution": "Some of these results are doubtful; see the notes after them.", "structure": {"cell": {"a": 5.028, "b": 5.187, "c": 5.934, "alpha": 92.47, "beta": 113.29, "gamma": 118.81}, "sites": [["Na", "1a", 0, 0, 0], ["Na", "1a", 0.4233, 0.7039, 0.1548], ["Ge", "1a", 0.3887, 0.1872, 0.5981], ["Os", "1a", 0.0363, 0.5263, 0.5624], ["O", "1a", 0.1646, 0.3709, 0.365], ["O", "1a", 0.2329, 0.3147, 0.7832], ["O", "1a", 0.4577, 0.9167, 0.7786], ["O", "1a", 0.559, 0.1628, 0.3733], ["O", "1a", 0.8559, 0.5267, 0.7893], ["O", "1a", 0.9604, 0.7897, 0.3774]], "relaxed_in": "r²SCAN", "before_relaxation": {"source": "a calculated one, made by putting other elements into a structure from the Materials Project or the Crystallography Open Database and relaxing it with the learned potential PET-OMat", "space_group": "R3", "cell": {"a": 5.21, "c": 15.961}, "sites": [["Na", "3a", 0, 0, 0], ["Na", "3a", 0, 0, 0.2812], ["Ge", "3a", 0, 0, 0.4803], ["Os", "3a", 0, 0, 0.8023], ["O", "9b", 0.0068, 0.6111, 0.0721], ["O", "9b", 0.0603, 0.3395, 0.542]]}}, "values": {"formation_energy_eV_per_atom": -1.601, "energy_above_hull_meV_per_atom": 32, "cohesive_energy_eV_per_atom": 4.72, "band_gap_eV": 0.59, "gap_is_direct": false, "least_direct_gap_eV": 0.64, "density_g_per_cm3": 5.64, "volume_Å3_per_atom": 11.92, "magnetic_order": "antiferromagnetic", "kind_of_order_is_decided_in_this_method": true, "net_moment_μB_per_formula_unit": 0.0, "formation_energy_with_spin_orbit_eV_per_atom": -1.604, "band_gap_with_spin_orbit_eV": 0.47, "dimensions_of_bonding": 3, "is_polar": true, "nearest_neighbours_Å": {"Ge–O": 1.84, "Os–O": 1.86, "Na–O": 2.28}, "neighbours": {"Na1 and Na2": "6 O at 2.28 to 2.57 Å [NaO₆ octahedron, uneven bonds, angles 64 to 102°]", "Ge": "6 O at 1.84 to 2.00 Å [GeO₆ octahedron, angles 78 to 102°]", "Os": "6 O at 1.86 to 2.01 Å [OsO₆ octahedron, angles 77 to 103°]", "O1, O2, O3, O4 and O5": "1 Os at 1.86 to 2.01 Å, 1 Ge at 1.84 to 2.00 Å (Os–O–Ge 101 to 102°) and 2 Na at 2.28 to 2.56 Å", "O6": "1 Os at 1.88 Å, 1 Ge at 1.97 Å (Os–O–Ge 100°) and 2 Na at 2.28 and 2.57 Å"}, "shortest_distances_of_other_pairs_Å": {"Ge–Os": 2.95, "Na–Na": 3.06, "Na–Os": 3.09, "Na–Ge": 3.12}, "lowest_mixture_of_other_formulas": [{"formula": "Na2Os2O7", "space_group": "Imma", "share_of_atoms": 0.55, "formation_energy_eV_per_atom": -1.397, "structure_is_from": "Alexandria"}, {"formula": "Na4Ge9O20", "space_group": "I4_1/a", "share_of_atoms": 0.236, "formation_energy_eV_per_atom": -1.894, "structure_is_from": "the Materials Project"}, {"formula": "Na2GeO3", "space_group": "Cmc2_1", "share_of_atoms": 0.214, "formation_energy_eV_per_atom": -1.948, "structure_is_from": "the Materials Project"}], "energy_above_that_mixture_meV_per_atom": 32}, "notes_on_the_results": {"notes": ["The crystal's relaxation began in space group R3 with 10 atoms in the primitive cell, and didn't keep that symmetry.", "Through its 6 O, Na1 shares a face with 1 Ge, edges with 3 Na, and corners with 3 Ge and 6 Os. Through its 6 O, Na2 shares a face with 1 Os, edges with 3 Na, and corners with 6 Ge and 3 Os. Through its 6 O, Ge shares a face with 1 Na, edges with 3 Os, and corners with 9 Na. Through its 6 O, Os shares a face with 1 Na, edges with 3 Ge, and corners with 9 Na.", "The formation energy is relative to bcc Na, diamond Ge, hcp Os and O₂ molecules.", "Against the structure on which the magnetic orders were first compared, the lowest one's relaxation strains the crystal by up to 3.0% and shifts atoms by up to 0.09 Å.", "Without a U, the gap in r²SCAN of a compound with moments on an open d shell can be several times too narrow."]}, "run_times": {"relaxation_and_ground_state": ["The learned potential PET-MAD, first guess at the structure, which DFT may not use (10 atoms): 8 s on 4 vCPUs (AMD EPYC).", "r²SCAN single point, 8 runs (10 atoms): from 14 s (196 k-points, light settings) to 37 s (100 k-points, spin-polarised, light settings) on 4 vCPUs (Intel Xeon), summing to 3.3 min.", "r²SCAN single point, 10 runs (spin-polarised): from 15 s (20 atoms, 98 k-points, light settings) to 87 s (40 atoms, 64 k-points, light settings) on 16 vCPUs (Intel Xeon), summing to 7.2 min.", "r²SCAN relaxation, 4 runs (spin-polarised): from 19 s (10 atoms, 400 k-points, 6 steps) to 1.8 min (10 atoms, 360 k-points, 13 steps) on 16 vCPUs (Intel Xeon), summing to 4.7 min.", "r²SCAN single point with band energies, 3 runs (20 atoms, spin-polarised): from 20 s (60 k-points, bands at 14 k-points) to 1.8 min (160 k-points, bands at 275 k-points) on 16 vCPUs (Intel Xeon), summing to 2.9 min.", "r²SCAN+SOC single point with band energies, 2 runs (20 atoms, 60 k-points): 1.7 min (with a search for the band edges over many further k-points) and 1.7 min (bands at 14 k-points) on 16 vCPUs (Intel Xeon).", "Together these used 5.1 vCPU-hours."]}}